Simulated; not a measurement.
{"formula": "Cs3(B12H12)I", "space_group": "R-3m", "property": "orbital make-up of the electronic states", "method": {"name": "r²SCAN, with Löwdin's projections of the states", "program": "our DFT code", "known_error": "In our tests on 61 crystals, our DFT code and VASP agreed within 0.05 eV on a centre and 1 point on a share nine times in ten, but another choice of orbitals often changes a share by 10 to 60% of itself, and typically moves a centre by 0.1 eV, or by 0.3 for an early metal's d and 0.7 for a metal's p."}, "notes": ["Our DFT code projects the states on free atoms' orbitals, made orthogonal by Löwdin's method, and our own script averages over energy, so counts and shares are approximate.", "A shell's centre is the mean energy of the middle 80% of its filled states, over all its element's atoms, and its marks are the means around their 10% and 90% points. Its count includes its share of the bonds, so a formally empty shell has one too.", "Energies are from the valence-band top, and states are counted down to −12 eV, or −17 for Cs 5p, B 2p and I 5p. A shell may have gaps between its marks, so its centre is a mean and needn't be a level. Weight in a distant band can pull a mark far out, and the centre too.", "The shares of the highest filled and the lowest empty state are means over any states that are degenerate with them. Those within 0.3 eV can differ, since a flatter band nearby can outweigh that state.", "The empty d shell of Cs isn't projected on, so the other atoms' shares take in part of that weight.", "These states are calculated without spin–orbit coupling, which would split Cs 5p and I 5p.", "The remaining notes are on the crystal's structure and ground state.", "The gap in r²SCAN is typically 20 to 30% too narrow, by our tests.", "With spin–orbit coupling a gap in r²SCAN is usually too narrow, so it needn't be nearer the real one than the gap without."], "caution": "Some of these results are doubtful; see the notes after them.", "values": {"filled_shells": {"Cs 5p": {"electrons_per_atom": 6.0, "centre_eV": -6.91, "lower_mark_eV": -7.1, "upper_mark_eV": -6.4}, "B 2p": {"electrons_per_atom": 2.4, "centre_eV": null, "lower_mark_eV": null, "upper_mark_eV": -0.8}, "H 1s": {"electrons_per_atom": 1.0, "centre_eV": -3.11, "lower_mark_eV": -6.4, "upper_mark_eV": -1.0}, "I 5p": {"electrons_per_atom": 5.7, "centre_eV": -0.28, "lower_mark_eV": -0.7, "upper_mark_eV": 0.0}}, "shares_within_0.3_eV_of_the_valence_band_top_percent": {"I 5p": 91, "B 2p": 3, "H 1s": 1, "the rest": 5}, "shares_within_0.3_eV_of_the_conduction_band_bottom_percent": {"H 1s": 10, "B 2p": 7, "the rest": 82}, "shares_of_the_highest_filled_state_percent": {"I 5p": 90, "B 2p": 4, "H 1s": 1, "the rest": 4}, "shares_of_the_lowest_empty_state_percent": {"H 1s": 10, "B 2p": 7, "the rest": 83}}, "structure": {"cell": {"a": 10.75, "c": 11.952}, "sites": [["Cs", "9d", 0.5, 0, 0.5], ["B", "18h", 0.0551, 0.9449, 0.3875], ["B", "18h", 0.0892, 0.9108, 0.5266], ["H", "18h", 0.0944, 0.9056, 0.3082], ["H", "18h", 0.1525, 0.8475, 0.5461], ["I", "3a", 0, 0, 0]], "relaxed_in": "r²SCAN", "starting_structure": "a calculated one from the Materials Project"}, "ground_state": {"method": "r²SCAN", "program": "our DFT code", "energy_above_hull_meV_per_atom": 0, "magnetic_order": "none"}, "notes_on_the_results": {"notes": ["Part of B 2p lies far down, among the s bands, which pull its lower mark down to −8.4 eV, and can pull its centre too, which comes out at −2.91 eV, so neither is given as a value.", "The highest energy at which Cs 5p holds most of the states is −6.71 eV, and the next band begins 0.90 eV above that.", "The rest of the states lies in shells that aren't named, such as most elements' outer s, or in no orbital, as between the atoms. At the conduction-band bottom it is so large that the named shells are a poor description. Most metals' empty p shells aren't projected on, so their neighbours' counts and shares take in part of that weight."]}, "run_times": {"this_property": ["Our DFT code, r²SCAN single point with density of states (28 atoms, 4×4×4 k-mesh, 8×8×8 k-mesh for the density of states): 18 s on 16 vCPUs (AMD EPYC)."]}}